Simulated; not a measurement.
{"film": "borophosphosilicate glass with three B and two P to 14 Si", "guest": "Ru", "charge": "+1", "method": "Plane-wave PAW DFT in our DFT code, at Γ, in fixed periodic cells with one added atom of the guest. Many starts were proposed by a learned potential, and r²SCAN found every structure here, with a cutoff of 330 eV, coarse grids and a held total spin. Energies are single points at those structures, with a free spin and the program's search for lower electronic states, in r²SCAN, r²SCAN+rVV10 and PBEsol at 570 eV, and in HSE06 and DD-PBE0 at 510 eV. (The cutoffs are smooth, and the program's warnings quote their upper ends, 10% higher.) Another method may prefer another site, spin or path than r²SCAN's. DD-PBE0 is PBE0 with 1/ε∞ of exact exchange, here 0.46. A full shell with a wide gap was tested for a magnetic state only in r²SCAN. There is no spin–orbit coupling, and no thermal or zero-point term. A cell's highest filled and lowest empty Kohn–Sham levels are given where they lie at the guest, shifted for its images, which can put them outside the gap.", "cells": "The film is modelled by 5 periodic cells, with no surface, which were chosen from 12 for a low energy and a wide gap. Each was built from chosen groups, with no dangling bond, by Wooten, Winer and Weaire's bond switching on our own rough springs, at a chosen 2.18 g/cm³, so its chemistry is assumed, and a deposited film has more defects. The learned potential PET-MAD-S 1.6 then relaxed each, with or without a brief anneal, and kept whichever of 40 or more local disturbances lowered it, and r²SCAN+rVV10 relaxed it to zero stress. This record uses 2 of them.", "check_against_measurements": "This film and charge haven't been checked. In the method's main check, which it missed, singly charged ions' barriers in SiO₂ and As₂Se₃ were about a quarter too low. Six looser comparisons were from 56% too low to 31% too high, and four disputed or doubtful measurements were missed by factors of 2 to 9.", "known_errors": "Cells' barriers scatter by a median 21% of their mean. A missed chain leaves a barrier too high, and a missed site too low. Searched twice as hard from another seed, 11 barriers under 2.8 eV moved by a mean of 7% (37% at worst). Higher ones are usually too high: 11 moved by a mean of 12% (39% at worst), mostly downwards. The RPA, at r²SCAN's structures, differed from 113 full shells' barriers by a mean of 4%, and VASP's r²SCAN from 14 barriers by 1%. In cells four times as large, 9 barriers at charge +1 moved by a mean of 1.4%, and 3 other saddles weren't found again. Real films have rarer and deeper traps, and other defects, than a few small cells do.", "film_alone": {"atoms_in_a_cell": {"Si": 28, "B": 6, "P": 4, "O": 75}, "density_g_per_cm3": 2.26, "r²SCAN_permittivity_at_Γ_as_a_median_of_three_cells": {"static": 3.95, "optical": 2.19}, "gap_at_Γ_eV": {"r²SCAN": 5.89, "r²SCAN+rVV10": 5.76, "PBEsol": 5.25, "HSE06": 7.01, "DD-PBE0": 9.91}}, "definitions": "A cell's barrier is the highest top on the lowest chain of hops found that takes the guest from its lowest site to a site at least 10 Å away, and counts from the lowest site. The search, in r²SCAN, pulled the guest from the low sites in many directions, ran elastic bands between some of them, converged the saddles that mattered, and relaxed to both sides of each. The other methods were run only at the first site and r²SCAN's one or two highest tops, so they can miss their own highest. It's that atom's own barrier, with no field and no other defect. The charge is the whole cell's, and the barrier has no correction for its images. The film's strain energy is that of its atoms as they stand, with the guest taken away, over the untouched film. Its lasting change compares the last site with the first, each emptied and relaxed. Two of the film's atoms count as bonded up to 0.33 Å over their covalent radii's sum, unless both are Si, Ge, B or P and they share two or more N, O or C neighbours. A bond is listed as broken or made only if their distance also changes by over 0.5 Å, and a metal's contacts with metals, Si or Ge aren't listed.", "this_charge's_mean_energy_over_the_stablest_at_mid-gap_eV": {"r²SCAN": 0.0, "HSE06": 0.0}, "mean_barrier_eV": {"r²SCAN": 1.43, "r²SCAN+rVV10": 1.43, "PBEsol": 1.44, "HSE06": 1.42, "DD-PBE0": 1.51}, "methods_spread_percent_of_r²SCAN's": 6, "methods_agree_on_the_cells'_order": false, "rates": {"about": "log₁₀ of the rate a second of such a move, from each method's mean barrier, with an assumed prefactor of 10¹³ a second, no field, and the film and the charge unchanged. An error of 0.2 eV is 1.5 powers of ten at 400 °C.", "100 °C": {"r²SCAN": -6.3, "r²SCAN+rVV10": -6.3, "PBEsol": -6.4, "HSE06": -6.2, "DD-PBE0": -7.4, "r²SCAN's_slowest_and_fastest_cells": [-6.4, -6.2]}, "400 °C": {"r²SCAN": 2.3, "r²SCAN+rVV10": 2.3, "PBEsol": 2.2, "HSE06": 2.4, "DD-PBE0": 1.7, "r²SCAN's_slowest_and_fastest_cells": [2.3, 2.4]}}, "by_cell": {"cell 1": {"search": "106 pulls and 12 bands met 45 sites and 6 converged saddles, in 5,827 force calls, of which the last 4,108 gained little or nothing.", "barrier_eV": {"r²SCAN": 1.42, "r²SCAN+rVV10": 1.43, "PBEsol": 1.5, "HSE06": 1.38, "DD-PBE0": 1.49}, "r²SCAN": {"lowest_site": {"film's_bonds_changed": "none", "neighbours_Å": "O 2.12, O 2.13, O 2.60", "guest's_Bader_charge_e": 0.82, "cell's_moment_μB": 3.0, "guest's_Hirshfeld_moment_μB": 2.74, "highest_filled_level": {"over_the_film's_valence_edge_eV": 2.72, "share_on_the_guest": 0.85}, "lowest_empty_level": {"over_the_film's_valence_edge_eV": 4.14, "share_on_the_guest": 0.83}, "film's_strain_energy_eV": 0.31, "atoms_within_3.6_Å_of_the_guest_xyz": "O -0.39 1.31 -1.61; O 0.52 -1.79 1.03; O -1.74 -1.58 -1.10; O 2.91 0.90 -0.30; O 0.44 -2.04 -2.55; O 0.77 1.64 2.84; Si -1.14 -1.82 -2.60; O 2.68 -1.51 -1.40; P 0.32 -3.25 0.95; O 0.14 3.38 0.81; O -1.71 2.17 2.17; P -0.93 2.42 -2.42; Si -2.33 -2.72 -0.09"}, "highest_top": {"distance_from_the_lowest_site_Å": 4.6, "film's_bonds_changed_since_then": "none", "neighbours_Å": "O 2.36, O 2.57", "guest's_Bader_charge_e": 0.83, "cell's_moment_μB": 3.0, "guest's_Hirshfeld_moment_μB": 2.82, "highest_filled_level": {"over_the_film's_valence_edge_eV": 1.67, "share_on_the_guest": 0.92}, "lowest_empty_level": {"over_the_film's_valence_edge_eV": 3.4, "share_on_the_guest": 0.88}, "film's_strain_energy_eV": 0.62, "atoms_within_3.6_Å_of_the_guest_xyz": "O -1.85 -0.77 1.24; O 0.10 1.05 2.34; O -1.01 -0.11 -2.53; O -2.58 0.78 -0.57; P -2.75 0.36 0.93; O 0.57 -3.18 -0.36; Si -2.57 -0.01 -2.03; O -2.39 1.65 1.76; O 2.18 2.23 -1.41; O 2.59 -1.97 -1.19; Si 1.29 0.38 3.26"}, "hops": [{"top_eV": 1.42, "neighbours_at_the_top_Å": "O 2.36, O 2.57", "next_site_eV": 0.63, "neighbours_there_Å": "O 2.08, O 2.27, O 2.48", "guest_moves_Å": 7.0, "film's_largest_move_Å": 0.2, "lesser_sites_passed": 3}, {"top_eV": 1.2, "top_is": "the highest point of a pull or a band, as no saddle converged", "neighbours_at_the_top_Å": "O 2.20, O 2.22, O 2.28, O 2.68", "next_site_eV": 0.7, "neighbours_there_Å": "O 2.11, O 2.23, O 2.38, O 2.64, B 2.79", "guest_moves_Å": 4.6, "film's_largest_move_Å": 1.2}], "film's_bonds_changed_at_the_end": "none", "lasting_change_in_the_film_eV": 0.0}}, "cell 2": {"search": "174 pulls and 7 bands met 63 sites and 18 converged saddles, in 7,596 force calls, of which the last 3,745 gained little or nothing.", "barrier_eV": {"r²SCAN": 1.43, "r²SCAN+rVV10": 1.42, "PBEsol": 1.39, "HSE06": 1.45, "DD-PBE0": 1.54}, "r²SCAN": {"lowest_site": {"film's_bonds_changed": "none", "neighbours_Å": "O 2.27, O 2.31, O 2.39", "guest's_Bader_charge_e": 0.81, "cell's_moment_μB": 3.0, "guest's_Hirshfeld_moment_μB": 2.76, "highest_filled_level": {"over_the_film's_valence_edge_eV": 2.62, "share_on_the_guest": 0.87}, "lowest_empty_level": {"over_the_film's_valence_edge_eV": 4.12, "share_on_the_guest": 0.87}, "film's_strain_energy_eV": 0.36, "atoms_within_3.6_Å_of_the_guest_xyz": "O -0.24 -0.83 -2.10; O 0.24 2.19 -0.70; O -1.97 -1.02 0.88; O -0.32 0.67 2.74; O 1.30 -1.32 2.34; O 1.94 1.10 -2.13; P 1.01 2.35 -1.95; Si -3.10 0.19 0.90; Si 0.16 -0.76 3.34; Si -2.32 -2.56 0.41; O -3.37 0.64 -0.61; O -2.63 1.40 1.83; P 0.51 -1.70 -3.02; O -0.96 -3.40 0.29"}, "highest_top": {"distance_from_the_lowest_site_Å": 9.0, "film's_bonds_changed_since_then": "none", "neighbours_Å": "O 2.23, O 2.30", "guest's_Bader_charge_e": 0.81, "cell's_moment_μB": 3.0, "guest's_Hirshfeld_moment_μB": 2.79, "highest_filled_level": {"over_the_film's_valence_edge_eV": 1.26, "share_on_the_guest": 0.91}, "lowest_empty_level": {"over_the_film's_valence_edge_eV": 2.77, "share_on_the_guest": 0.86}, "film's_strain_energy_eV": 0.38, "atoms_within_3.6_Å_of_the_guest_xyz": "O -1.57 1.51 -0.45; O 1.75 -1.40 0.49; O 1.32 -1.57 -1.86; O -2.25 0.09 1.63; Si -2.85 0.75 0.27; Si 2.66 -0.37 1.42; O 1.62 -0.07 2.59; O 2.93 0.97 0.59; P 2.17 -2.31 -0.75; O -3.33 -0.37 -0.76; Si -1.32 3.07 -0.94; O -0.58 1.09 3.37"}, "hops": [{"top_eV": 0.88, "neighbours_at_the_top_Å": "O 2.03, O 2.26, O 2.31, O 2.36", "next_site_eV": 0.63, "neighbours_there_Å": "O 2.15, O 2.27, O 2.36, O 2.58", "guest_moves_Å": 4.4, "film's_largest_move_Å": 0.3, "lesser_sites_passed": 2}, {"top_eV": 1.31, "neighbours_at_the_top_Å": "O 2.33, O 2.43, O 2.51, O 2.61", "next_site_eV": 1.04, "neighbours_there_Å": "O 2.29, O 2.32, O 2.40, O 2.60", "guest_moves_Å": 4.5, "film's_largest_move_Å": 0.3, "lesser_sites_passed": 2}, {"top_eV": 1.43, "neighbours_at_the_top_Å": "O 2.23, O 2.30", "next_site_eV": 1.04, "neighbours_there_Å": "O 2.36, O 2.40, O 2.53, O 2.69", "guest_moves_Å": 3.8, "film's_largest_move_Å": 0.3, "lesser_sites_passed": 2}], "film's_bonds_changed_at_the_end": "none", "lasting_change_in_the_film_eV": 0.0}}}, "run_times": ["further relaxations at one charge, in r²SCAN at the searches' cutoff, in our DFT code, 2 runs (114 atoms): 4,424 to 6,698 s each on 16 vCPUs (AMD EPYC, AMD EPYC 9755).", "a stretch of the search for hops, in r²SCAN at the searches' cutoff, in our DFT code, 4 runs (114 atoms): 7,907 to 9,281 s each on 16 vCPUs (AMD EPYC, Intel Xeon Platinum 8488C).", "a stretch of the search for hops, in r²SCAN at the searches' cutoff, in our DFT code, 2 runs (114 atoms): 1,404 to 1,696 s each on one H100.", "bands that could complete a lower chain, in r²SCAN at the searches' cutoff, in our DFT code (114 atoms): 152 s on one H100.", "single points in r²SCAN, with the search for lower states, in our DFT code, 4 runs (113 to 114 atoms): 66 to 1,071 s each on 8 vCPUs (AMD EPYC).", "single points in r²SCAN, then r²SCAN+rVV10, then PBEsol, with the search for lower states, in our DFT code, 5 runs (114 atoms): 198 to 1,190 s each on 8 vCPUs (AMD EPYC, Intel Xeon).", "single points in HSE06, then DD-PBE0, with the search for lower states, in our DFT code, 5 runs (114 atoms): 53 to 79 s each on one H100.", "relaxations of the film with the guest taken out, in r²SCAN at the searches' cutoff, in our DFT code, 2 runs (113 atoms): 323 to 1,284 s each on 4 vCPUs (Intel Xeon)."]}